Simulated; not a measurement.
{"formula": "LaCo2CmO6", "space_group": "Pmc2_1", "property": "magnetic ordering temperature, exchange couplings and magnons", "method": {"name": "r²SCAN+U (U = 2.3 eV on Co) fit to collinear orders' energies, with a classical Monte Carlo", "program": "The DFT code and UppASD 6.0.2", "known_error": "Our tests had too few crystals with such spins to give its error."}, "notes": ["The couplings are from the energies of collinear orders, with the relaxed crystal held. 16 runs were made, in cells of up to 40 atoms. The k-meshes have 18 to 36 points.", "The Curie–Weiss temperature is much rougher than an ordering temperature, and can have the wrong sign where couplings compete.", "With the same couplings, quantum spins S would have mean-field and Curie–Weiss temperatures (S + 1)/S times as large as these classical ones.", "With a U the couplings and magnons may still be too strong. Classical spins order too low, which can hide that in the temperature.", "The remaining notes are on the crystal's structure and ground state.", "Nearly all the compounds of Cm from which the hull is built are copies of like elements' compounds, so a missing competing phase is likelier than usual.", "In our tests on oxides, the gap in r²SCAN with a U missed measured ones by 0.5 eV on average, and was about as often too wide as too narrow.", "With spin–orbit coupling a gap in r²SCAN+U is usually too narrow, so it needn't be nearer the real one than the gap without.", "r²SCAN+U can choose the wrong magnetic order, or give one to a crystal that really has none."], "caution": "Some of these results are doubtful; see the notes after them.", "values": {"neel_temperature_K": null}, "structure": {"cell": {"a": 7.602, "b": 5.393, "c": 5.387}, "sites": [["La", "2a", 0, 0.2446, 0], ["Co", "4c", 0.2529, 0.2488, 0.4729], ["Cm", "2b", 0.5, 0.2574, 0.9358], ["O", "2a", 0, 0.3119, 0.4696], ["O", "2b", 0.5, 0.1746, 0.4876], ["O", "4c", 0.2181, 0.0306, 0.7548], ["O", "4c", 0.2921, 0.4712, 0.1943]], "relaxed_in": "r²SCAN+U (U = 2.3 eV on Co)", "starting_structure": "a guess, made by putting other elements into another crystal's structure, with its cell estimated from like compounds, by learned potentials and a fit to DFT's volumes"}, "ground_state": {"method": "r²SCAN+U", "program": "dft", "energy_above_hull_meV_per_atom": 19, "magnetic_order": "antiferromagnetic"}, "notes_on_the_results": {"notes": ["Because of the f moments of Cm, none of the figures below is given as a value.", "They are fitted to E = −Σ J e·e over pairs of unit vectors, so a positive J favours parallel spins. There are 6 couplings, out to 7.6 Å, which take in those of longer bonds. Of the couplings, 1 is too small to tell from none, and taken as none. The fit has no separate term for one bond within that reach, at 7.62 Å, so its coupling is either missing or taken in by others. The fit misses the energies by 0.02 meV per spin, where those energies span 5.3 meV per spin. The spins are Cm 7.0 μB, by the orders' net moments. Spin–orbit coupling is left out, and the functional describes the f moments of Cm badly, so what follows may be far from the truth.", "The chief couplings in meV, each with the first atom's number of such neighbours and how their spins lie: Cm–Cm −1.21 (2 at 3.76 Å, opposed), −0.23 (2 at 3.87 Å, opposed), +0.76 (2 at 5.39 Å, parallel), +0.68 (2 at 5.39 Å, parallel), +0.65 (2 at 7.62 Å, parallel).", "All of one atom's couplings add up to: Cm +7.05 meV. In such a sum each counts as positive where it favours this order. In the model, parallel spins lie 2.9 meV per spin above this order, with the structure held.", "In the model this order is stable against every small turn, so no spiral, canting or other order lies lower.", "In a classical Monte Carlo (UppASD) it orders at 16 K, against 27 K in mean field. In one direction its order has next to no stiffness, since its layers or chains are hardly coupled or since couplings cancel, and a lone layer or chain of such spins never quite orders. So the Monte Carlo's figure is only an estimate: the temperature at which the order spreads across the finite sample that was simulated, or across one of its layers. Whether and where the real crystal orders would depend on its anisotropy and on quantum fluctuations, which are left out. The Curie–Weiss temperature is +4.9 K for these classical spins.", "Magnons, by UppASD's linear spin-wave theory without anisotropy: their band is 2.6 meV wide, and long waves travel at 0.73 km/s in the fastest direction. The long waves' speed in the slowest direction couldn't be settled."]}, "run_times": {"this_property": ["r²SCAN+U single point, 4 runs (spin-polarised): from 2.0 min (20 atoms, 36 k-points) to 8.9 min (40 atoms, 18 k-points) on 4 vCPUs (Intel Xeon), summing to 23 min.", "r²SCAN+U single point, 12 runs (40 atoms, spin-polarised): from 1.9 min (24 k-points) to 3.5 min (3×3×3 k-mesh) on 16 vCPUs (Intel Xeon), summing to 31 min.", "UppASD, classical Heisenberg Monte Carlo temperature scan with the model's ground state and spin waves (2 spins and 10 couplings per cell, supercells of some thousands of spins): 29 s on 16 vCPUs (AMD EPYC).", "Together these used 9.8 vCPU-hours."]}}